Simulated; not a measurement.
{"formula": "ZnCm2Po2O6(SO4)2", "space_group": "P-1", "property": "altermagnetism and spin splitting", "method": {"name": "r²SCAN", "program": "dft", "known_error": "Its classing of a given order agreed with a second analysis for all 137 antiferromagnets in our tests, so it is as sure as the calculated order and structure."}, "notes": ["The values leave out spin–orbit coupling.", "The remaining notes are on the crystal's structure and ground state.", "Nearly all the compounds of Cm and Po from which the hull is built are copies of like elements' compounds, so a missing competing phase is likelier than usual.", "Without spin–orbit coupling, the gap in r²SCAN of a compound of Pb, Bi or Po can be far wider than the real one, as it is in PbTe and Bi₂Te₃.", "With spin–orbit coupling a gap in r²SCAN is usually too narrow, so it needn't be nearer the real one than the gap without.", "r²SCAN can choose the wrong magnetic order, or give one to a crystal that really has none."], "structure": {"cell": {"a": 5.358, "b": 8.001, "c": 8.206, "alpha": 61.67, "beta": 73.15, "gamma": 83.68}, "sites": [["Zn", "1a", 0, 0, 0], ["Cm", "2i", 0.0632, 0.2554, 0.518], ["Po", "2i", 0.512, 0.7345, 0.1349], ["S", "2i", 0.261, 0.7485, 0.7598], ["O", "2i", 0.1596, 0.581, 0.7643], ["O", "2i", 0.1404, 0.7593, 0.9407], ["O", "2i", 0.1905, 0.9163, 0.5956], ["O", "2i", 0.262, 0.9417, 0.1502], ["O", "2i", 0.2524, 0.56, 0.3819], ["O", "2i", 0.262, 0.1914, 0.7528], ["O", "2i", 0.4543, 0.2632, 0.2664]], "relaxed_in": "r²SCAN", "starting_structure": "a guess, made by putting other elements into another crystal's structure, with its cell estimated from like compounds, by learned potentials and a fit to DFT's volumes"}, "values": {"is_altermagnet": false, "largest_spin_moment_within_a_sphere_μB": 6.37}, "ground_state": {"method": "r²SCAN", "program": "dft", "energy_above_hull_meV_per_atom": 0, "magnetic_order": "antiferromagnetic"}, "notes_on_the_results": {"notes": ["In the calculated order, spins are opposed in all of the Cm–Cm pairs at 3.78 Å and in all at 4.37 Å. The real crystal's pattern can be another.", "It isn't an altermagnet, since an inversion takes one spin's atoms to the other's, which makes the two spins' bands the same at every k-point. None of the orders that were searched is one."]}}